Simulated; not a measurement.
{"step": "SiI2OCH3* → SiIOCH3* + I*", "face": "ZrSi₂(021)", "about": "Part of a network of reactions for the thermal atomic layer deposition of ZrSi2 on itself. The slab was cut from the crystal at rev-vdW-DF2's lattice (a = 3.698, b = 14.789, c = 3.674 Å), and is 8.9 Å thick, with its lowest 56% of atoms held and Si outermost. In rev-vdW-DF2 it had the lowest surface energy, by only 2.8%, of 36 endings of 9 low-index faces that aren't polar, each in its smallest cell, at chemical potentials midway between those of the film's equilibria with its two neighbouring solids. In rev-vdW-DF2's tests of this slab with Cl, CO and an adatom, a finer k-mesh than the energies' moved an energy of adsorption by up to 0.02 eV (1.3%), a wider cell (where the site was the same) by 0.03 eV (2.3%), and more held layers by 0.10 eV (7.1%), where the percentages are of those energies' mean size. By rev-vdW-DF2's static energies this ending would take up more Si even at the film's Si-poor limit, so a lone fragment here binds to a face that would probably be partly covered.", "method": "Plane-wave PAW DFT in our DFT code. rev-vdW-DF2 made the structures and vibrations, from starts that learned potentials proposed, and r²SCAN+rVV10, optB88-vdW and RPBE are single points on those structures. optB88-vdW is close kin to rev-vdW-DF2, so their agreement shows little, and RPBE has no dispersion, so it binds large fragments too weakly. A star marks what is adsorbed. Each fragment is alone in its cell on a clean face, where a film that grows is crowded and rough. Energies are electronic, with no zero-point energy unless they say so. The slab is Zr18Si36, with its lowest 30 atoms held, in a cell of 0.92 nm² by 25 Å, with a dipole correction. Its k-mesh is 2×2 shifted for structures and 3×3 for energies, which are extrapolated from a Gaussian smearing of 0.2 eV. Each energy had a search for lower electronic states. rev-vdW-DF2's also tested for a magnet, and the other methods have spin only where it found one. Wavenumbers are with the slab held still, so by the reduced mass the stretch of a bond to one of its atoms is too low, by up to about half where that atom is much the lighter. Reactants and products are each at their lowest found, and apart, from runs that aren't among those timed here. Atoms count as bonded within 1.22 times the sum of their covalent radii plus 0.1 Å, and hollows of different stacking aren't told apart.", "search": "The learned potential PET-MAD began 18 scans and 40 guesses with the bonds half made, and refined the lowest, which it also tried at 24 other places. Another learned potential climbed from 32 copies of the lowest tops. DFT tried 3 of the lowest paths, and a lower one may exist. Moves between sites and conformers are taken to be faster than the step. One calculator jumped between all these structures, which is the likely cause of any warning on its trajectory's energy.", "known_errors": ["Against 15 barriers of small molecules on Ru, Rh, Ir and NiAl, derived from measurements (three are those of functionals that match molecular beams, one of them RPBE), the mean absolute error was 0.41 eV (46% of the mean size) in rev-vdW-DF2, 0.50 (55%) in r²SCAN+rVV10, 0.35 (39%) in optB88-vdW and 0.16 (18%) in RPBE. On average rev-vdW-DF2 put the 7 from the gas 0.56 eV (77%) too low, the 5 splittings on the surface 0.29 eV (31%) too low and the 3 recombinations 0.28 eV (22%) too high. In rev-vdW-DF2, 29 differences between them of over 0.2 eV (0.87 on average) were 58% off, and 86% had the right sign. So rev-vdW-DF2 missed our pass mark (0.2 eV and 25%, with differences under 50% off and 85% right in sign). RPBE met it. Trends between faces are barely tested. No measured case had a halogen, a precursor or a large ligand, or was on Mo or a silicide.", "A random 162 steps were searched again on PET-MAD alone, about three times as hard and from another seed. In rev-vdW-DF2 its top was over 0.1 eV lower (about 14% of a typical barrier) in 24, and that much higher in 11. Only 10 of the lower ones were converged saddles that lead to the products, and those were at most 0.5 eV lower.", "As a test of the program alone, VASP made r²SCAN+rVV10 single points on the same structures for 1099 steps of smaller fragments without spin. Its barriers differed from our DFT code's by a mean 0.004 eV (0.6% of their mean size), and by at most 0.03."], "outcome": "The top is a saddle that was converged on DFT's forces, with a negative curvature along its mode. DFT relaxations from its two sides gave the structures before and after it. Those could stop at 0.05 eV/Å, so either may be a shelf and no true minimum.", "top_above_the_reactants_eV": {"rev-vdW-DF2": 0.18, "r²SCAN+rVV10": 0.21, "optB88-vdW": 0.26, "RPBE": 0.3, "range": "0.12 eV, 51% of their mean size (0.08 eV without RPBE)"}, "reaction_energy_eV": {"rev-vdW-DF2": -0.65, "r²SCAN+rVV10": -0.73, "optB88-vdW": -0.54, "RPBE": -0.73, "range": "0.19 eV, 29% of their mean size (0.19 eV without RPBE)", "signs": "agree"}, "rates": {"about": "By transition-state theory, at kT/h over the highest in free energy of the top and the two sides, with no tunnelling, diffusion or count of equivalent paths. Where two fragments meet, a constant is per site, and is to be multiplied by both coverages. The adsorbate's atoms vibrate harmonically on a rigid slab, with imaginary modes and those under 50 cm⁻¹ raised to that, which understates the entropy of what is loosely bound.", "°C": [200, 300, 400], "forward": {"rev-vdW-DF2_zero_point_change_to_the_top_eV": -0.02, "rev-vdW-DF2_prefactor_over_the_top_at_300_°C_per_s": "6.3e+12", "log10_rate_constant_per_s": {"rev-vdW-DF2": [11.1, 11.4, 11.7], "r²SCAN+rVV10": [10.8, 11.2, 11.5], "optB88-vdW": [10.3, 10.7, 11.1], "RPBE": [9.8, 10.3, 10.7], "range": [1.3, 1.1, 1.0], "range_without_RPBE": [0.8, 0.7, 0.6]}}, "backward": {"rev-vdW-DF2_zero_point_change_to_the_top_eV": 0.0, "rev-vdW-DF2_prefactor_over_the_top_at_300_°C_per_s": "1.6e+12", "log10_rate_constant_per_s": {"rev-vdW-DF2": [3.4, 4.9, 6.0], "r²SCAN+rVV10": [2.3, 4.0, 5.2], "optB88-vdW": [3.8, 5.2, 6.3], "RPBE": [1.2, 3.1, 4.5], "range": [2.6, 2.1, 1.8], "range_without_RPBE": [1.5, 1.2, 1.1]}}}, "in_rev-vdW-DF2": {"apart": {"SiI2OCH3*": "O to 1 Zr; Si to 1 Si and 1 Zr", "SiIOCH3*": "Si to 2 Si and 1 Zr", "I*": "I to 1 Si and 1 Zr"}, "along_the_path": {"before": {"eV_against_the_top_on_the_structures_mesh": -0.16, "parting_Si6–I8_Å": 2.77, "bonded": "O to 1 Zr; Si to 1 Si and 1 Zr; I to 1 Si and 1 Zr"}, "top": {"eV_against_the_top_on_the_structures_mesh": 0.0, "parting_Si6–I8_Å": 3.81, "bonded": "O to 1 Zr; Si to 1 Si and 1 Zr; I to 1 Si and 1 Zr"}, "after": {"eV_against_the_top_on_the_structures_mesh": -0.72, "parting_Si6–I8_Å": 5.29, "bonded": "O to 1 Zr; Si to 2 Si and 1 Zr; I to 1 Si and 1 Zr"}}, "at_the_top": {"bonds_to_the_slab_Å": {"O5–Zr(s)": [2.52], "Si6–Si(s)": [2.23], "Si6–Zr(s)": [3.25], "I8–Si(s)": [2.62], "I8–Zr(s)": [3.07]}, "own_bonds_Å": {"C1–H2": 1.1, "C1–H3": 1.1, "C1–H4": 1.1, "C1–O5": 1.45, "O5–Si6": 1.67, "Si6–I7": 2.47}, "bader_charge_e": -0.79, "bader_charges_e": {"C1": 0.44, "H2": 0.04, "H3": 0.03, "H4": 0.04, "O5": -1.38, "Si6": 0.93, "I7": -0.42, "I8": -0.46}, "work_function_eV": {"clean": 4.95, "with_it": 3.95}, "d_band_centre_of_the_bonded_atoms_when_clean_eV": 1.31, "largest_move_of_a_slab_atom_Å": 0.39, "wavenumbers_cm-1": "102i 10 31 41 63 70 77 90 114 164 174 187 311 465 671 1000 1121 1150 1408 1423 1431 2942 3023 3036", "structure_Å": "C1 0.00 0.00 2.60; H2 0.35 1.04 2.70; H3 0.24 -0.58 3.50; H4 -1.08 -0.01 2.40; O5 0.66 -0.59 1.45; Si6 1.98 -1.60 1.39; I7 2.61 -2.48 3.60; I8 3.51 1.89 1.61; Zr(s) 0.25 -0.26 -1.01; Si(s) 2.62 -1.85 -0.74; Zr(s) 2.32 2.81 -1.06; Si(s) 4.67 1.23 -0.65"}}, "run_times": ["a search for a fragment's poses with the learned potential PET-MAD (62 atoms): 613 s on 16 vCPUs (Intel Xeon).", "a search for a step's saddles with the learned potential PET-MAD (62 atoms): 1,057 s on 16 vCPUs (AMD EPYC).", "rev-vdW-DF2 search for a saddle and its ends in our DFT code, with the learned potential PET-MAD choosing the steps, 5 runs (62 atoms): 262 to 819 s each on 16 vCPUs (AMD EPYC, Intel Xeon).", "rev-vdW-DF2 relaxation of a slab in our DFT code (54 atoms): 18 s on 16 vCPUs (AMD EPYC).", "rev-vdW-DF2 single point on a slab in our DFT code, with a search for lower electronic states, 3 runs (54 to 62 atoms): 11 to 134 s each on 16 vCPUs (AMD EPYC).", "r²SCAN+rVV10 single point on a slab in our DFT code, with a search for lower electronic states, 2 runs (54 to 62 atoms): 79 to 105 s each on 16 vCPUs (AMD EPYC, Intel Xeon).", "optB88-vdW single point on a slab in our DFT code, with a search for lower electronic states, 2 runs (54 to 62 atoms): 50 to 51 s each on 16 vCPUs (Intel Xeon).", "RPBE single point on a slab in our DFT code, with a search for lower electronic states, 2 runs (54 to 62 atoms): 16 to 19 s each on 16 vCPUs (AMD EPYC).", "searches for saddles and their ends with a learned potential, and not DFT (62 atoms): 28 s on one shared H100.", "rev-vdW-DF2 force constants of an adsorbate by finite differences in our DFT code, 2 runs (62 atoms): 200 to 250 s each on 16 vCPUs (AMD EPYC)."]}